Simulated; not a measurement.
{"material": "A free film of polar orthorhombic (Pca2₁) Hf0.5Zr0.5O2 with (111) faces, 6 layers of cations thick, at its crystal's own lattice, bare", "series": ["A free film of polar orthorhombic (Pca2₁) Hf0.5Zr0.5O2 with (111) faces, at its crystal's own lattice, bare. What changes is the thickness.", "A free film of a compound in the phase polar orthorhombic (Pca2₁) with (111) faces, 6 layers of cations thick, at its crystal's own lattice, bare. What changes is the compound.", "A free film of Hf0.5Zr0.5O2 with faces that come from the fluorite cube's {111}, 6 layers of cations thick, at its crystal's own lattice, bare. What changes is the phase and its face.", "A free film of polar orthorhombic (Pca2₁) Hf0.5Zr0.5O2 with (111) faces, 6 layers of cations thick, at its crystal's own lattice. What changes is what cancels the polarisation's bound charge."], "method": "Plane-wave PAW DFT in VASP 6.6.1, with static nuclei and a 600 eV cutoff, on a neutral periodic film of Zr12Hf12O48 with 14 Å of vacuum and a dipole correction. It was cut from the crystal's r²SCAN+rVV10 structure (indexed on a cell of 5.248, 5.039 and 5.061 Å at 90.0°, 90.2° and 90.0°), with a face of 7.142 × 7.275 Å at 60.9°. Hf and Zr fill alternate planes, which cross the film. Energies are on a 1×2 k-mesh that is shifted off Γ. Levels are on a 2×2 one with Γ, which can miss a band's edge, and so are HSE06's energies, as differences from r²SCAN+rVV10's. One-shot HSE06 is HSE06's energy and levels on r²SCAN+rVV10's orbitals, without self-consistency. There is no vibrational energy, substrate or electrode. The learned potential PET-MAD, with an electrostatic term of ours, relaxed 524 arrangements of a face on 1 cut between the layers of cations, with the inside held, and then 20 whole films. It also relaxed 1 start made from the forms that like films take at another thickness or strain, in a smaller cell or in a like compound, or from its own with Hf and Zr exchanged. With steps from PET-MAD, r²SCAN+rVV10 relaxed 3 structures, and this is the lowest that keeps the phase. The others ended +0.06 and +0.22 eV from it. No larger cell was searched, and no other phase unless this film or a like one fell into it. Every atom was free, with no symmetry. The other functionals' values are single points on that structure and on its crystal's. Quantum ESPRESSO's are from its version 7.5, on PseudoDojo's norm-conserving files at 90 Ry. By our own marks, a film keeps its phase if at most a twentieth of its middle layers' bonds break, as few are new, and as vectors they lie within 0.35 Å of the crystal's on average. A bond that moves by over 1.2 Å counts as broken.", "known_errors": ["r²SCAN+rVV10's bare surface energies, as means over Wulff shapes, against 17 measured on oxides, nearly all by calorimetry on powders: 28% off on average (our mark is 25%), and 7 are too large in size; the changes between them are 79% off (mark 50%), and 37 of 49 go the right way. This missed our marks. The measurements disagree too: monoclinic ZrO2 has 3.45 J/m² by its heat of solution (Radha et al., 2009), and 1.93 by that of adsorbing water (Drazin and Castro, 2015).", "r²SCAN+rVV10's shifts of the outer atoms, against 18 from diffraction on TiO2, Al2O3, MgO and ZnO: 64% off on average (our mark is 40%), and 12 are too large in size; 16 of 18 have the right sign. This missed our marks.", "The crystals' ionisation energies in HSE06, one-shot or self-consistent, against 9 from photoemission on oxides and GaN: 7% off on average (our mark is 10%), and 3 are too large in size; the changes between them are 71% off (mark 50%), and 24 of 27 go the right way. This missed our marks.", "A search with twice the effort, from another seed, found a lower form, by over 0.02 J/m², in 0 of 40 bare films that keep their phase. The largest gain was 0.00 J/m², or 0% of their mean surface energy.", "The records give the forms so found, but a film with no such start may have missed as much.", "In PBEsol, Quantum ESPRESSO's energies for each area differ from VASP's by 1.1% on average, in 82 of our bare films.", "On average over the 306 of our bare Hf0.5Zr0.5O2 films that had both, one-shot HSE06 differs from self-consistent HSE06 by 0.2% in the energy for each area, +0.05 eV (+0.6%) in the ionisation energy and +0.13 eV (+2.4%) in the gap."], "doubts": ["Some of these results are doubtful; see the notes after them."], "thickness_at_the_crystal's_density_nm": 1.77, "r²SCAN+rVV10_phase": "Of the 81 bonds that its middle has as cut, it has broken 0, and it has made 0 new. As vectors they lie 0.11 Å from the crystal's. The coordination there is 6.6. So it keeps its phase.", "energies": {"about": "The film's energy over that of its crystal, for the area of its two faces, so it's their mean.", "excess_energy_J_per_m2": {"r²SCAN+rVV10": 1.694, "r²SCAN": 1.443, "PBEsol": 1.38, "LDA": 1.62, "one-shot HSE06": 1.322, "PBEsol in Quantum ESPRESSO": 1.386, "spread_as_percent_of_the_main_value": 22}, "the_compound's_usual_phase": "monoclinic (P2₁/c)", "the_film's_energy_over_that_phase's_crystal_meV_per_cation": {"r²SCAN+rVV10": 438.6, "r²SCAN": 395.3, "PBEsol": 381.0, "LDA": 425.8, "one-shot HSE06": 378.2}, "its_own_crystal's_part_of_that_meV_per_cation": {"r²SCAN+rVV10": 38.7, "r²SCAN": 54.6, "PBEsol": 55.2, "LDA": 43.3, "one-shot HSE06": 66.1}}, "r²SCAN+rVV10_stress": {"about": "The film's stress beyond its crystal's, as the mean of its two faces. It's positive where a face would shrink, and x is along the cell's first axis.", "excess_stress_N_per_m": {"xx": 2.62, "yy": 2.71, "xy": 0.33}}, "r²SCAN+rVV10_polarisation": {"the_crystal's_bound_charge_by_formal_charges": "0.87 e on each face of the cell (31 μC/cm²), positive on the bottom", "cations'_mean_shift_against_the_anions_along_x_y_and_the_normal_A": {"in_the_crystal": [0.204, -0.127, -0.16], "in_the_film's_middle": [0.195, -0.108, -0.056]}, "about_that_shift": "The film's is the crystal's, plus the mean change in each middle cation's offset from the centre of the 8 anions that are its nearest in the unstrained crystal.", "that_shift_in_the_middle_along_the_crystal's_as_percent_of_it": 75}, "levels_eV": {"the_top's_vacuum_over_the_bottom's": {"r²SCAN+rVV10": 2.31, "r²SCAN": 2.31, "PBEsol": 2.08, "LDA": 2.11}, "about_the_edges": "Against the vacuum beside each face. The film's own edges are its last filled and first empty levels, wherever in the film they lie. The crystal's edges are those of the bulk, placed by the mean potential at the middle layers' cations, so they leave out surface states and confinement.", "the_film's_own_edges": {"r²SCAN+rVV10": {"top": {"ionisation_energy": 7.21, "electron_affinity": 4.8}, "bottom": {"ionisation_energy": 4.91, "electron_affinity": 2.5}, "gap": 2.41}, "one-shot HSE06": {"top": {"ionisation_energy": 7.95, "electron_affinity": 4.34}, "bottom": {"ionisation_energy": 5.65, "electron_affinity": 2.03}, "gap": 3.61}}, "the_crystal's_edges": {"r²SCAN+rVV10": {"top": {"ionisation_energy": 8.45, "electron_affinity": 3.9}, "bottom": {"ionisation_energy": 6.15, "electron_affinity": 1.6}, "gap": 4.55}, "one-shot HSE06": {"top": {"ionisation_energy": 9.2, "electron_affinity": 3.43}, "bottom": {"ionisation_energy": 6.9, "electron_affinity": 1.12}, "gap": 5.78}}}, "r²SCAN+rVV10_structure": {"about": "Coordinations are Hoppe's effective ones, with their weighted bond lengths. An anion's charge is Bader's, with its hydrogens'. A face's anions are those down to 1.2 Å under its outer layer of cations.", "space_group_within_0.05_A": "P1", "its_cut_leaves_two_like_faces": false, "the_crystal": {"coordination": 6.8, "bond_A": 2.139, "bader_charge_e": 2.67, "anions": ["4 O on 3 cations at 2.11 Å, -1.33 e", "4 O on 4 cations at 2.18 Å, -1.35 e"]}, "layers_of_cations_from_the_top": {"coordination": [5.7, 6.6, 6.6, 6.6, 6.6, 5.6], "bond_A": [2.115, 2.132, 2.13, 2.131, 2.129, 2.109], "bader_charge_e": [2.64, 2.68, 2.67, 2.67, 2.67, 2.64]}, "spacings_between_them_A": [2.95, 2.958, 2.963, 2.963, 2.951], "their_changes_from_the_crystal's_percent": [0.0, 0.3, 0.5, 0.5, 0.1], "each_face's_anions_and_any_foreign_ones_inside": {"top": ["2 O on 2 cations at 1.99 Å, -1.25 e", "4 O on 3 cations at 2.14 Å, -1.34 e", "2 O on 4 cations at 2.20 Å, -1.33 e"], "bottom": ["2 O on 2 cations at 2.05 Å, -1.31 e", "4 O on 3 cations at 2.15 Å, -1.34 e", "2 O on 4 cations at 2.18 Å, -1.35 e"]}, "cell_A": [[7.142, 0.0, 0.0], [3.541, 6.355, 0.0], [0.0, 0.0, 30.9]], "fractional_positions": {"O": "0.5985 0.6002 0.7734; 0.0873 0.2790 0.7663; 0.6487 0.1831 0.7608; 0.1399 0.6521 0.7595; 0.4790 0.9722 0.7366; 0.0123 0.9979 0.7179; 0.4609 0.5011 0.7055; 0.8620 0.5913 0.7047; 0.2708 0.2786 0.6790; 0.7446 0.9659 0.6696; 0.3288 0.8598 0.6659; 0.8128 0.3161 0.6630; 0.1416 0.6600 0.6401; 0.6733 0.6781 0.6211; 0.1306 0.1854 0.6124; 0.5194 0.2703 0.6086; 0.9285 0.9651 0.5835; 0.4037 0.6501 0.5724; 0.9865 0.5454 0.5694; 0.4748 0.9956 0.5679; 0.8016 0.3429 0.5456; 0.3333 0.3561 0.5256; 0.7857 0.8709 0.5162; 0.1792 0.9576 0.5129; 0.5895 0.6467 0.4870; 0.0592 0.3370 0.4770; 0.6465 0.2300 0.4741; 0.1344 0.6801 0.4727; 0.4600 0.0270 0.4496; 0.9924 0.0407 0.4299; 0.4437 0.5530 0.4201; 0.8383 0.6421 0.4164; 0.2472 0.3304 0.3913; 0.7175 0.0225 0.3817; 0.3071 0.9115 0.3783; 0.7926 0.3650 0.3762; 0.1188 0.7119 0.3536; 0.6528 0.7240 0.3337; 0.1031 0.2328 0.3241; 0.4957 0.3245 0.3203; 0.8966 0.0243 0.2969; 0.3807 0.6991 0.2847; 0.9706 0.5860 0.2842; 0.4491 0.0445 0.2822; 0.7619 0.4075 0.2478; 0.3053 0.3882 0.2338; 0.7624 0.9085 0.2308; 0.1394 0.0073 0.2266", "Hf": "0.3258 0.3137 0.7420; 0.3379 0.7794 0.7374; 0.0049 0.9987 0.6482; 0.9892 0.4862 0.6452; 0.6653 0.6779 0.5511; 0.6516 0.1675 0.5486; 0.3234 0.3618 0.4561; 0.3104 0.8505 0.4530; 0.9822 0.0458 0.3604; 0.9735 0.5309 0.3565; 0.6530 0.7259 0.2668; 0.6110 0.2182 0.2595", "Zr": "0.8058 0.3543 0.7394; 0.8153 0.8672 0.7356; 0.4863 0.5324 0.6406; 0.4723 0.0247 0.6386; 0.1427 0.2185 0.5461; 0.1300 0.7119 0.5439; 0.8016 0.9017 0.4501; 0.7901 0.3949 0.4470; 0.4580 0.5853 0.3537; 0.4491 0.0781 0.3519; 0.1225 0.2576 0.2579; 0.0940 0.7853 0.2564"}}, "notes_on_the_results": {"doubts": ["By formal charges, the crystal's polarisation and any moved ions leave over 11 μC/cm² on each face. So its energy and stress include those of the field and the changed polarisation throughout it, and aren't its faces' own."]}, "run_times": ["a search of the faces with the learned potential PET-MAD, 2 runs (72 atoms): 229 to 309 s each on 16 vCPUs (AMD EPYC, Intel Xeon).", "relaxations with the learned potential PET-MAD (72 atoms): 43 s on 8 vCPUs (AMD EPYC).", "a film's PBEsol single point in Quantum ESPRESSO (72 atoms): 1,368 s on 16 vCPUs (AMD EPYC).", "a crystal's PBEsol single point in Quantum ESPRESSO (12 atoms): 86 s on 8 vCPUs (AMD EPYC)."]}